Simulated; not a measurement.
{"formula": "PdAuIn4", "space_group": "P4/mmm", "property": "optical response and colour of a metal", "method": {"name": "r²SCAN", "program": "dft", "known_error": "In our tests on 21 metals, its reflectance near 633 nm missed the measured one by 4 percentage points in the median, but by 19 to 28 in copper, TiN and AuAl₂, and in an earlier test by 38 in VN."}, "notes": ["The spectrum is that of independent particles, without local fields or spin–orbit coupling. The free electrons' damping isn't calculated, but taken as 0.1 eV. The transitions between bands are smeared by 0.1 eV, and their lifetimes, which would smooth peaks and dips, are left out.", "A reflectance is a flat surface's at normal incidence, and the colour is that of its mirror reflection in daylight. They and ε are means over polarisations. The film is free-standing and has that mean ε, and the sunlight is AM1.5G. The sphere is far smaller than the wavelength, and a value for a range is a mean over photon energy. The dip is the lowest clear local minimum from 390 to 750 nm, and its place is only rough.", "The lowest plasmon is taken as the first energy at which ε₁ rises through zero with an ε₂ under 2, or under 5 if that zero is sharp. The strongest peak of energy loss can lie far higher. Over 8 eV ε₁ often grazes zero, so the plasmon can be many eV wide, and another zero could have counted. Its energy hasn't been tested against measurement."], "values": {"unscreened_plasma_energy_of_free_electrons_eV": 7.57, "least_unscreened_plasma_energy_over_polarisations_eV": 7.41, "polarisation_of_plasmon_and_onset": "none, as they are those of the mean ε", "lowest_plasmon_eV": 11.13, "interband_onset_eV": null, "reflectance_percent": {"450 nm": 76, "550 nm": 61, "633 nm": 59, "650 nm": 60}, "permittivity_at_633_nm": {"ε1": -6.2, "ε2": 16}, "dip_in_reflectance": {"wavelength_nm": 600, "reflectance_percent": 58}, "interband_ε2": {"0.5 eV": 51, "0.75 eV": 34, "1 eV": 24, "1.25 eV": 15, "1.5 eV": 12, "2 eV": 16, "3 eV": 7.3, "5 eV": 3.7}, "plasmonic_quality_−ε1/ε2_at_633_nm": 0.39, "colour_CIELAB": {"L*": 83, "a*": 0, "b*": -11, "C*": 11}, "sunlight_absorbed_by_an_opaque_piece_percent": 24, "daylight_through_a_10_nm_film_percent": 20, "width_of_hyperbolic_range_eV": 0.0, "absorption_of_a_small_sphere_in_water_um2_per_um3": {"400 to 700 nm": 13, "700 to 1350 nm": 3.6}, "mean_interband_ε2_from_800_to_2500_nm": 25}, "structure": {"cell": {"a": 4.568, "c": 6.511}, "sites": [["Pd", "1a", 0, 0, 0], ["Au", "1d", 0.5, 0.5, 0.5], ["In", "4i", 0, 0.5, 0.2414]], "relaxed_in": "r²SCAN", "starting_structure": "a calculated one from the Alexandria database"}, "ground_state": {"method": "r²SCAN", "program": "dft", "energy_above_hull_meV_per_atom": 3, "magnetic_order": "none"}, "notes_on_the_results": {"notes": ["The free electrons' plasma energy is 7.57 eV (7.7 across c and 7.4 along c). With the transitions between bands, the lowest plasmon lies at 11.13 eV, where the mean ε₁ rises through zero and ε₂, with the free electrons' part, is 1.2.", "Up to 8 eV, the mean ε₂ of the transitions between bands has a local peak of 24 at 2.4 eV. It is already over 1 at 0.3 eV, the lowest energy that is looked at, so no onset is given. A clear window, in which it stays under 1 just above the plasmon, is looked for only where the plasmon lies under 5 eV.", "Between 0.5 and 5 eV, a small sphere of it in water absorbs with its most prominent peak at 1.91 eV, where its cross-section for each volume is 13 μm² per μm³ and ε is −7.1 + 15i for the polarisation that absorbs most. By 5 eV that cross-section has risen further, to 135. The sphere's plasmon needs ε₁ near −3.5 and a small ε₂."]}, "run_times": {"this_property": ["r²SCAN single point with independent-particle optics (6 atoms, 490 k-points, 44 empty bands, k·p interpolation between the k-points): 9.8 min on 4 vCPUs (AMD EPYC)."]}}